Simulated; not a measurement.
{"formula": "HfCrIr2", "space_group": "P4/mmm", "property": "relaxed structure and formation energy", "method": {"name": "r²SCAN", "program": "dft", "known_error": "On magnetic metals in our tests, it missed measured formation enthalpies by 0.08 eV per atom and volumes by 2% on average. Its competing phases and elements may have used any of our builds. Put on one zero, their energies agreed within 0.13 meV per atom in nine of ten, but about one magnetic run in fifty ended in another state."}, "notes": ["A learned potential took the relaxation's first steps, and DFT finished it. No distortion of lower symmetry was looked for, except any that an order of spins or orbitals brings, so the crystal may be unstable against one.", "The values with spin–orbit coupling rest on a further run, with no atom moved and the spins started along c. All the others leave it out.", "The hull is built from a list of measured and predicted phases of these elements, in the same method. Most of those were relaxed by a learned potential and then loosely by DFT, which in a few left the potential's cell as it was.", "In our tests the cohesive energies of 22 transition metals missed by 0.4 eV per atom on average, and a compound carries its elements' errors in proportion.", "The states at the Fermi level are averaged over about 0.1 eV.", "The formation energy is relative to hcp Hf, antiferromagnetic bcc Cr and fcc Ir.", "Our list of phases has no other structure of this formula, so none was compared.", "r²SCAN puts the magnetic metals Cr, Fe and Co too low in energy beside many of their compounds, so one that has been made can seem unstable, most of all where that element is among its competing phases. In our tests, the formation energies of CoSb, Co₂P, Zr₂Co, HfCo₂, FeGe, FeSi and Cr₃Si lay about 0.1 to 0.2 eV per atom above measured ones, but those of Pt's alloys with Cr or Fe (CrPt₃, FePt, FePt₃ and Fe₃Pt) lay about as far below.", "r²SCAN can give a metal moments that are too large, or that the real one lacks, and can choose the wrong order."], "caution": "Some of these results are doubtful; see the notes after them.", "structure": {"cell": {"a": 4.148, "c": 3.626}, "sites": [["Hf", "1a", 0, 0, 0], ["Cr", "1c", 0.5, 0.5, 0], ["Ir", "2e", 0, 0.5, 0.5]], "relaxed_in": "r²SCAN", "before_relaxation": {"source": "a calculated one from the Alexandria database", "space_group": "P4/mmm", "cell": {"a": 4.146, "c": 3.663}, "sites": [["Hf", "1a", 0, 0, 0], ["Cr", "1c", 0.5, 0.5, 0], ["Ir", "2e", 0, 0.5, 0.5]]}}, "values": {"formation_energy_eV_per_atom": -0.689, "energy_above_hull_meV_per_atom": 3, "cohesive_energy_eV_per_atom": 6.71, "band_gap_eV": 0.0, "states_at_fermi_level_per_eV_per_atom": 0.44, "unenhanced_sommerfeld_coefficient_mJ_per_K2_per_mol_of_atoms": 1.04, "density_g_per_cm3": 16.37, "volume_Å3_per_atom": 15.59, "magnetic_order": "antiferromagnetic", "kind_of_order_is_decided_in_this_method": false, "net_moment_μB_per_formula_unit": 0.0, "formation_energy_with_spin_orbit_eV_per_atom": -0.686, "band_gap_with_spin_orbit_eV": 0.0, "states_at_fermi_level_with_spin_orbit_per_eV_per_atom": 0.42, "dimensions_of_bonding": 3, "is_polar": false, "nearest_neighbours_Å": {"Cr–Ir": 2.75, "Hf–Ir": 2.75}, "neighbours": {"Hf": "8 Ir at 2.75 Å and 4 Cr at 2.93 Å [cuboctahedron]", "Cr": "8 Ir at 2.75 Å and 4 Hf at 2.93 Å [cuboctahedron]", "Ir": "4 Hf at 2.75 Å, 4 Cr at 2.75 Å and 4 Ir at 2.93 Å [cuboctahedron]"}, "shortest_distances_of_other_pairs_Å": {"Hf–Hf": 3.63, "Cr–Cr": 3.63}, "lowest_mixture_of_other_formulas": [{"formula": "HfIr2", "space_group": "I4_1/amd", "share_of_atoms": 0.75, "formation_energy_eV_per_atom": -0.923, "structure_is_from": "OQMD"}, {"formula": "Cr", "share_of_atoms": 0.25}], "energy_above_that_mixture_meV_per_atom": 3}, "notes_on_the_results": {"notes": ["The magnetic order is undecided, since the lowest states are too close to rank with confidence."]}, "run_times": {"relaxation_and_ground_state": ["The learned potential PET-OMat, first guess at the structure, which DFT may not use (4 atoms): 14 s on 4 vCPUs (AMD EPYC).", "r²SCAN single point, 14 runs (spin-polarised): from 8 s (4 atoms, 128 k-points) to 49 s (16 atoms, 144 k-points, light settings) on 4 vCPUs (Intel Xeon), summing to 4.5 min.", "r²SCAN single point, 3 runs (spin-polarised): from 10 s (16 atoms, 180 k-points, light settings) to 14 s (8 atoms, 12×12×12 k-mesh) on 16 vCPUs (AMD EPYC), summing to 35 s.", "r²SCAN relaxation (4 atoms, 588 k-points, spin-polarised, 6 steps): 21 s on 4 vCPUs (Intel Xeon).", "r²SCAN relaxation, 6 runs (spin-polarised): from 8 s (8 atoms, 7×7×7 k-mesh, 5 steps) to 26 s (16 atoms, 189 k-points, 5 steps) on 16 vCPUs, summing to 1.8 min.", "r²SCAN single point with band energies (8 atoms, 12×12×12 k-mesh, bands at 163 k-points, spin-polarised): 25 s on 16 vCPUs (AMD EPYC).", "r²SCAN single point with density of states (8 atoms, 6×6×6 k-mesh, 12×12×12 k-mesh for the density of states, spin-polarised): 9 s on 16 vCPUs (AMD EPYC).", "r²SCAN+SOC single point with density of states (8 atoms, 6×6×6 k-mesh, 12×12×12 k-mesh for the density of states): 20 s on 16 vCPUs (AMD EPYC).", "Together these used 72 vCPU-minutes."]}}